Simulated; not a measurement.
{"series": "Knocking atoms off amorphous HfO₂ with 6.7 OH per nm², then modified (OH replaced by Br: 1 in the cell, or 0.8 per nm²), along the normal", "what_changes": "the kicked atoms", "about": "These values are gathered from the members' own records, and the series may have further members that aren't given here. A pair of members is compared in the methods that have both. The methods disagree on it if two put it in opposite orders, each by more than any stated margin, and it's otherwise too close to tell if one is within that margin. Signs are counted likewise. A percentage is null where the mean size is within the margin. Agreement between methods doesn't show that they're right.", "quantities": [{"quantity": "the least kick that takes it off, in eV", "methods_and_checks": ["Molecular dynamics in r²SCAN in VASP, on few k-points, with each threshold found to within 3%. Where surfaces are compared, each has one site, chosen for its few bonds to the host, and beside a foreign atom if any is. It needn't be the easiest site. A group's atoms all get the same velocity, and the threshold for a recoil of just one of them could be quite different. A sample was searched again in other functionals. Three thresholds in r²SCAN were checked against electron-beam damage. A threshold's largest part is the energy to free an atom, which was checked by 24 elements' cohesive energies, without zero-point or spin–orbit terms. In r²SCAN those are a mean of 0.36 eV (6%) off, and the differences between elements 0.51 eV (25%), of which 94% have the right sign. The three thresholds meet the marks that were set beforehand, and those differences miss theirs, of 20%. Neither check has a surface of this sort, so it's unchecked."], "members": [{"member": "Br from atom 101, with 1 bond to Hf", "note": "Its own record lists doubts.", "r²SCAN": 5.69}, {"member": "HfBr from atom 63, with 6 bonds to O", "note": "HfBr(OH)₃ leaves. Its own record lists doubts.", "r²SCAN": 9.42}]}, {"quantity": "the frozen removal energy, in eV", "methods_and_checks": ["In VASP, on few k-points. The energy to take the kicked atoms far away with every atom frozen, theirs and the slab's, as single points on the r²SCAN structure. The slab and the free atoms are each neutral, and each the lowest that a few starting spins led to. The other methods start from r²SCAN's electronic states, and only rVV10 has long-range dispersion. Nothing relaxes, so it's more than a desorption energy. It can't be measured."], "members": [{"member": "Br from atom 101, with 1 bond to Hf", "note": "Its own record lists doubts.", "r²SCAN": 5.27, "r²SCAN+rVV10": 5.36, "PBEsol": 5.33, "RPBE": 4.76, "HSE06": 5.13}, {"member": "HfBr from atom 63, with 6 bonds to O", "note": "Its own record lists doubts.", "r²SCAN": 20.94, "r²SCAN+rVV10": 21.3, "PBEsol": 20.78, "RPBE": 18.43, "HSE06": 20.99}], "agreement": {"margin": 0.1, "all methods": {"on_each_member's_sign": {"agree": 2, "disagree": 0}, "on_each_pair's_order": {"agree": 1, "disagree": 0}}, "r²SCAN+rVV10 against r²SCAN": {"on_each_member's_sign": {"agree": 2, "disagree": 0}, "on_each_pair's_order": {"agree": 1, "disagree": 0}, "mean_difference": 0.225, "mean_absolute_difference_as_percent_of_the_mean_size": 1.7, "mean_absolute_difference_in_changes_between_members_as_percent_of_their_mean_size": 1.7}, "PBEsol against r²SCAN": {"on_each_member's_sign": {"agree": 2, "disagree": 0}, "on_each_pair's_order": {"agree": 1, "disagree": 0}, "mean_difference": -0.05, "mean_absolute_difference_as_percent_of_the_mean_size": 0.8, "mean_absolute_difference_in_changes_between_members_as_percent_of_their_mean_size": 1.4}, "RPBE against r²SCAN": {"on_each_member's_sign": {"agree": 2, "disagree": 0}, "on_each_pair's_order": {"agree": 1, "disagree": 0}, "mean_difference": -1.51, "mean_absolute_difference_as_percent_of_the_mean_size": 11.5, "mean_absolute_difference_in_changes_between_members_as_percent_of_their_mean_size": 12.8}, "HSE06 against r²SCAN": {"on_each_member's_sign": {"agree": 2, "disagree": 0}, "on_each_pair's_order": {"agree": 1, "disagree": 0}, "mean_difference": -0.045, "mean_absolute_difference_as_percent_of_the_mean_size": 0.7, "mean_absolute_difference_in_changes_between_members_as_percent_of_their_mean_size": 1.2}}}]}